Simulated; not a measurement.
{"material": "amorphous C₇₀Si₁₉H₁₁ at 2.460 g/cm³", "nominal_atomic_percent": {"C": 70.0, "H": 11.0, "Si": 19.0}, "how_its_cells_were_made": "Learned potentials (NEPs) cooled 6 melts of about 109 atoms (starting temperature 4000 K) at 35 to 140 K/ps, at the stated density. Of several coolings of each, the amorphous one of lowest energy was annealed by the learned potential PET-MAD. The amorphous ones were 5 from NEP89. VASP, in r²SCAN+rVV10 without spin, then relaxed each glass's atoms at 0 K. Springs hindered gas molecules from forming while it was hot. The density is an input. So fast a quench leaves far more dangling bonds than a real film has, and the composition may really crystallise or unmix.", "remarks": ["Some of these results are doubtful; see the notes after them."], "cell": "Number 5 of 5. One cell's values scatter about the glass's.", "atoms_in_the_cell": {"C": 77, "H": 12, "Si": 21}, "structure": {"method": "A learned potential's quench, last relaxed in r²SCAN+rVV10 by our DFT code.", "cubic_cell_side_angstrom": 10.101, "positions_angstrom": {"C": [[4.47, 4.79, 5.22], [5.08, 3.23, 8.76], [5.87, 5.43, 7.13], [3.35, 9.4, 6.86], [2.03, 4.03, 8.11], [8.46, 8.23, 9.06], [4.19, 2.54, 9.74], [9.13, 1.93, 1.65], [6.2, 1.56, 0.65], [5.92, 5.52, 8.46], [5.61, 10.07, 7.33], [7.88, 6.67, 7.24], [2.88, 8.15, 2.36], [5.46, 4.54, 9.43], [8.8, 5.5, 0.77], [2.96, 8.88, 3.62], [6.34, 6.74, 9.07], [4.48, 0.56, 2.73], [4.04, 9.84, 9.22], [9.68, 3.97, 4.76], [5.3, 0.14, 8.71], [2.5, 4.61, 3.61], [9.63, 8.57, 2.47], [6.92, 4.98, 4.17], [5.46, 7.14, 0.08], [7.99, 1.58, 2.53], [5.74, 1.01, 3.03], [8.49, 6.96, 1.18], [9.85, 9.13, 3.73], [5.2, 4.33, 6.43], [1.79, 6.25, 6.03], [0.19, 5.24, 0.74], [2.78, 6.74, 2.49], [7.48, 7.22, 8.59], [6.72, 1.41, 2.07], [6.45, 0.62, 9.53], [0.48, 3.95, 1.16], [2.4, 8.29, 4.77], [2.92, 8.65, 0.96], [3.94, 9.92, 3.81], [6.03, 0.59, 4.39], [2.93, 3.49, 7.08], [4.83, 10.06, 4.93], [2.28, 8.26, 8.72], [4.93, 6.1, 4.74], [2.23, 7.87, 10.05], [7.02, 9.95, 7.09], [2.7, 5.07, 9.1], [9.47, 6.97, 4.82], [8.97, 8.12, 0.33], [2.18, 6.91, 4.79], [9.51, 8.38, 4.87], [8.34, 1.3, 3.98], [1.85, 3.39, 1.32], [3.21, 9.22, 8.27], [3.61, 9.79, 0.51], [3.41, 4.07, 4.75], [1.53, 1.73, 3.65], [7.8, 9.89, 5.96], [4.58, 9.82, 6.34], [9.62, 9.07, 1.11], [6.6, 6.56, 6.41], [4.46, 3.3, 7.32], [7.38, 0.49, 4.76], [2.14, 9.01, 6.09], [9.35, 3.27, 1.47], [3.84, 0.88, 1.43], [3.01, 5.71, 1.47], [9.09, 7.29, 2.47], [9.23, 6.47, 3.54], [2.44, 6.12, 3.68], [2.86, 4.32, 2.13], [6.45, 6.23, 4.97], [2.56, 3.42, 5.76], [4.71, 1.82, 0.64], [9.13, 9.19, 6.09], [8.34, 4.33, 1.71]], "H": [[4.64, 2.31, 6.9], [6.26, 4.39, 0.08], [8.24, 5.64, 7.38], [7.32, 3.99, 1.56], [4.39, 6.96, 5.14], [3.81, 3.78, 2.12], [2.54, 5.57, 6.41], [6.04, 7.49, 6.56], [5.03, 8.12, 9.94], [6.68, 8.92, 1.87], [8.38, 5.31, 9.88], [2.32, 1.28, 4.26]], "Si": [[8.6, 4.79, 3.5], [1.99, 1.59, 1.85], [0.15, 0.69, 0.75], [0.22, 4.73, 8.05], [0.05, 5.5, 5.87], [1.42, 7.63, 7.23], [10.0, 1.03, 8.53], [0.6, 0.17, 6.38], [1.28, 3.42, 4.42], [2.55, 3.3, 9.73], [1.68, 6.1, 0.15], [0.06, 0.78, 4.21], [6.32, 3.52, 5.08], [6.78, 2.43, 9.1], [5.95, 6.27, 3.24], [8.82, 2.93, 7.95], [6.64, 7.49, 1.48], [8.51, 2.71, 5.53], [4.17, 5.7, 0.01], [7.95, 9.98, 8.7], [9.27, 7.89, 7.39]]}}, "density": {"method": "It's an input.", "g_per_cm3": 2.46}, "pressure": {"method": "The static pressure at that density, in r²SCAN+rVV10 by our DFT code.", "known_error": "It was within 1.5 GPa of VASP's in 19 films. It depends on the quench, and isn't a prediction of a deposited film's stress.", "gpa": 5.2}, "thermal_conductivity": {"method": "Calculated by the harmonic theory of Allen and Feldman, in r²SCAN+rVV10 without spin, by our plane-wave PAW DFT code. That relaxed the cell's atoms again at its volume, to 0.003 eV/Å, and found its force constants by perturbation theory, at 500 eV and the k-point (¼, ¼, ¼). They were interpolated to 4×4×4 wavevectors, with the long-ranged forces of the Born charges. A mode's diffusivity sums its couplings to the others by the heat flux, and we gave that sum's delta function a Gaussian's standard deviation of 2.2 meV, which is four spacings of the lower half of the modes. The modes have Bose–Einstein statistics, and the structure is frozen at every temperature. Anharmonicity, the long free paths of sound waves, any electrons' heat and a film's interfaces are left out.", "known_error": "It failed its check, and can read far too low. For 17 films of silicon nitride, silicon and carbon at room temperature, it gave a median 0.7 of the measured value, and 0.4 to 1.0 for eight in ten. It told them apart no better than one constant does. Hydrogenated silicon came out at a third of the measured value, and a bulk diamond-like carbon at under a tenth. Three carbon films read 0.8 to 1.5 at room temperature, and 0.4 to 0.9 at 100 K.", "cautions": ["Some of these results are doubtful; see the notes after them."], "at_300_k_w_per_m_k": 1.19, "along_x_y_and_z_at_300_k_w_per_m_k": [0.99, 0.903, 1.67], "by_temperature_w_per_m_k": {"100 K": 0.416, "150 K": 0.675, "200 K": 0.888, "250 K": 1.06, "300 K": 1.19, "400 K": 1.37, "500 K": 1.49, "600 K": 1.56}, "notes_on_the_results": {"cautions": ["In this cell, halving or doubling the Gaussian changes the value at 100 K by 17%."]}}, "dielectric_response": {"method": "Perturbation theory in r²SCAN+rVV10 by our DFT code, on a shifted 2×2×2 mesh, with the ions' part from the harmonic modes at Γ. One soft mode can dominate that part in a cell.", "known_error": "These weren't checked against measurements, and defect levels in a quenched cell's gap can inflate them. In 16 cells the electronic constant was a median 7% above that of a method in VASP, and the static one 11%. In this cell, the program warned that the k-points may be too few for this response.", "electronic_dielectric_constant": 11.3, "static_dielectric_constant": 13.6, "mean_born_charges_e": {"C": -0.51, "H": -0.01, "Si": 1.89}}, "notes_on_the_results": {"remarks": ["1 of the 6 melts ended with crystallites or stacked layers, and is left out."]}, "run_times": ["r²SCAN+rVV10 relaxation, perturbation theory with a field and Allen–Feldman sums in our DFT code (110 atoms): 738 s on 16 vCPUs (AMD EPYC)."]}